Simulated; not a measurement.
{"formula": "ScNiSb", "space_group": "F-43m", "property": "point defect", "of": {"defect": "Se on Sb's site"}, "method": {"name": "DD-RSH-CAM supercell at one k-point, with the atoms held where r²SCAN left them after a search in PBEsol, and corrected for its size", "program": "VASP 6.6.1, with our DFT code for the band gap and the permittivities, and pydefect 0.10.1 for the correction", "known_error": "Seventeen donors' levels were 0.19 eV from measured ones on average, but the six deeper than 0.1 eV were 0.4 off and the worst 1.7."}, "notes": ["Charges from +1 to −1 were calculated, in a supercell of 48 atoms whose images lie 10.5 Å apart. There, at one mean-value k-point, away from Γ, VASP relaxed ten defect structures with PBEsol, and then, with r²SCAN, the best at each charge that the defect held. A relaxation stops, often at its first step in the second functional, once it is predicted to gain under 4 meV more in the first or 8 meV in the second, and that gain is counted. One that runs out of steps may have up to 50 meV left. The size correction (after Kumagai and Oba) uses a static permittivity of 21.", "Only the nearest neighbours are listed, so longer bonds may be left out."], "caution": "Some of these results are doubtful; see the notes after them.", "structure": {"cell": {"a": 6.077}, "sites": [["Sc", "4a", 0, 0, 0], ["Ni", "4c", 0.25, 0.25, 0.25], ["Sb", "4b", 0.5, 0.5, 0.5]], "relaxed_in": "r²SCAN", "starting_structure": "a calculated one from the Materials Project"}, "values": {"host_band_gap_eV": 0.1, "stable_charges": [1, 0], "transition_levels": [{"charges": "+1/0", "above_valence_band_eV": 0.08, "below_conduction_band_eV": 0.03, "kind": "shallow donor"}]}, "ground_state": {"method": "r²SCAN", "program": "our DFT code", "energy_above_hull_meV_per_atom": 0, "magnetic_order": "none"}, "notes_on_the_results": {"notes": ["VASP then ran DD-RSH-CAM on two of the defect's structures and on the perfect cell, with the atoms held. Those are the states that were stable in r²SCAN or might become so, and the hybrid hasn't tested any other charge. The valence-band top is the perfect cell's highest level, moved by r²SCAN's step from its k-point to the true top, and the gap of 0.1 eV is DD-RSH-CAM's by our DFT code. These values leave out spin–orbit coupling, which narrows the ground state's gap by 0.03 eV. DD-RSH-CAM's share of exact exchange falls from 100% at short range to 6% at long range, which is the inverse of the crystal's electronic permittivity, and is half way between at 0.4 Å. Where a band edge is made of d levels whose shell isn't full, DD-RSH-CAM's gap can be far too wide: by 1 to 3 eV in the monoxides from MnO to NiO (Liu et al., 2020, J. Phys.: Condens. Matter 32, 015502). In our tests it is 0.7 eV too wide in TiO₂, whose shell is empty, and in LiCoO₂, whose cobalt has no moment, it is 6.5 eV where HSE06 gives 4.2.", "As the Fermi level rises through the gap, the defect's charge goes from +1 to 0. (+1/0) is shallow: no deeper state of its electron was found, and a hydrogen-like model with a calculated band mass of 0.8 free-electron masses binds it by roughly 0.025 eV. No negative state was found to be stable in the gap.", "Counting from the valence-band top, the study from r²SCAN's energies, in HSE06's gap of 0.4 eV, has (+1/0) shallow, about 0.025 eV from the conduction-band bottom by a hydrogen-like model.", "At a charge of +1, it has 4 Ni at 2.60 Å and 6 Sc at 3.03 Å, where Sb had 4 Ni at 2.63 Å and 6 Sc at 3.04 Å.", "This method can miss carriers that trap themselves on low-spin Co in its oxides, so it may miss one on Ni here, and a shallow level may in truth be deep. At a charge of −1 the extra electrons spread widely from each of the search's usual starting structures that settled in PBEsol, whose conduction band lies too low. So four distorted starting structures were relaxed again at a k-point where that band lies 0.49 eV higher. None gave a settled structure with those electrons localised in the gap. A DX centre isn't ruled out.", "A shallow level's depth isn't the hybrid's own, since the model takes its mass and permittivity from the study in r²SCAN. The level (+1/0) lies so near the valence-band top that the charge +1 may not be stable.", "The remaining notes are on the crystal's structure and ground state.", "Without spin–orbit coupling, a narrow gap in r²SCAN of a compound of Sb, Te, Hg or Tl can be too wide as well as too narrow."]}, "run_times": {"this_property": ["Our DFT code, r²SCAN DFPT permittivity and Born charges with their ground state (3 atoms, 7×7×7 k-mesh, further k-points of its own for the field's response): 12 s on 4 vCPUs (AMD EPYC).", "Our DFT code, RPA@r²SCAN dielectric matrix at one q-point with its ground state (3 atoms, 2×2×2 k-mesh, 504 empty bands, 150 eV screening cutoff): 3 s on 4 vCPUs (AMD EPYC).", "Our DFT code, DD-RSH-CAM single point (3 atoms, 7×7×7 k-mesh): 11 s on 16 vCPUs (AMD EPYC).", "Our DFT code, DD-RSH-CAM's screened stand-in single point with band energies (3 atoms, 7×7×7 k-mesh, bands at 2 k-points): 49 s on 16 vCPUs (AMD EPYC).", "Our DFT code, r²SCAN single point (3 atoms, 6×6×6 k-mesh): 3 s on 4 vCPUs (Intel Xeon Platinum 8488C).", "Our DFT code, HSE06 single point with band energies (3 atoms, 7×7×7 k-mesh, bands at 2 k-points): 16 s on 16 vCPUs (AMD EPYC).", "Our DFT code, r²SCAN single point with band energies (3 atoms, 7×7×7 k-mesh, bands at 4 k-points): 9 s on 4 vCPUs (AMD EPYC).", "Our DFT code, r²SCAN DFPT Γ-point phonons, permittivity and Born charges with their ground state (3 atoms, 7×7×7 k-mesh, further k-points of its own for the field's response): 14 s on 4 vCPUs (AMD EPYC).", "pydefect, finite-size charge corrections, 10 runs: 2 to 3 s each on 4 vCPUs, summing to 22 s.", "Its runs, timed or not, include those on the perfect crystal, and the semilocal search for the defect's structures."]}}